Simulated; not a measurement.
{"formula": "CaMg2RuH8", "space_group": "P-3m1", "property": "relaxed structure and formation energy", "method": {"name": "r²SCAN", "program": "dft", "known_error": "On compounds other than oxides and halides in our tests, it missed measured formation enthalpies by 0.06 eV per atom and volumes by 1.6% on average. Its competing phases and elements may have used any of our builds. Put on one zero, their energies agreed within 0.13 meV per atom in nine of ten, but about one magnetic run in fifty ended in another state."}, "notes": ["A learned potential took the relaxation's first steps, and DFT finished it. No distortion of lower symmetry was looked for, except any that an order of spins or orbitals brings, so the crystal may be unstable against one.", "The hull is built from a list of measured and predicted phases of these elements, in the same method. Most of those were relaxed by a learned potential and then loosely by DFT, which in a few left the potential's cell as it was.", "In our tests the cohesive energies of 22 transition metals missed by 0.4 eV per atom on average, and a compound carries its elements' errors in proportion.", "The formation energy leaves out zero-point energy, which matters with so much hydrogen.", "A label such as H1 counts that element's sites, in the structure's order.", "The formation energy is relative to fcc Ca, hcp Mg, hcp Ru and H₂ molecules.", "Our list of phases has no other structure of this formula, so none was compared.", "The gap in r²SCAN is typically 20 to 30% too narrow, by our tests."], "values": {"formation_energy_eV_per_atom": -0.471, "energy_above_hull_meV_per_atom": 20, "cohesive_energy_eV_per_atom": 3.01, "band_gap_eV": 2.98, "gap_is_direct": false, "least_direct_gap_eV": 3.57, "density_g_per_cm3": 2.88, "volume_Å3_per_atom": 9.51, "magnetic_order": "none", "dimensions_of_bonding": 3, "is_polar": false, "nearest_neighbours_Å": {"Ru–H": 1.68, "Mg–H": 1.88, "Ca–H": 2.51}, "neighbours": {"Ca": "12 H (6 at 2.51 and 6 at 2.68 Å) [CaH₁₂ icosahedron]", "Mg": "10 H (1 at 1.88, 3 at 2.28 and 6 at 2.30 Å)", "Ru": "6 H at 1.68 Å [RuH₆ octahedron]", "H1": "1 Mg at 1.88 Å and 3 Ca at 2.68 Å", "H2": "1 Ru at 1.68 Å, 3 Mg (1 at 2.28 and 2 at 2.30 Å) and 1 Ca at 2.51 Å"}, "shortest_distances_of_other_pairs_Å": {"Mg–Ru": 2.78, "Ca–Ru": 3.14, "Mg–Mg": 3.15, "Ca–Mg": 3.5}, "lowest_mixture_of_other_formulas": [{"formula": "Ca4Mg4Ru3H22", "space_group": "P-43m", "share_of_atoms": 0.688, "formation_energy_eV_per_atom": -0.556, "structure_is_by_analogy": true}, {"formula": "Mg2RuH6", "space_group": "Fm-3m", "share_of_atoms": 0.188, "formation_energy_eV_per_atom": -0.403, "structure_is_from": "the Materials Project"}, {"formula": "MgH2", "space_group": "P4_2/mnm", "share_of_atoms": 0.125, "formation_energy_eV_per_atom": -0.265, "structure_is_from": "the Materials Project"}], "energy_above_that_mixture_meV_per_atom": 20}, "structure": {"cell": {"a": 4.582, "c": 6.276}, "sites": [["Ca", "1a", 0, 0, 0], ["Mg", "2d", "1/3", "2/3", 0.3644], ["Ru", "1b", 0, 0, 0.5], ["H", "2d", "1/3", "2/3", 0.0643], ["H", "6i", 0.1683, 0.8317, 0.6613]], "relaxed_in": "r²SCAN", "before_relaxation": {"source": "a calculated one, made by putting other elements into a structure from the Materials Project or the Crystallography Open Database and relaxing it with the learned potential PET-OMat", "space_group": "P-3m1", "cell": {"a": 4.594, "c": 6.346}, "sites": [["Ca", "1a", 0, 0, 0], ["Mg", "2d", "1/3", "2/3", 0.3634], ["Ru", "1b", 0, 0, 0.5], ["H", "2d", "1/3", "2/3", 0.0632], ["H", "6i", 0.1687, 0.8313, 0.6617]]}}, "notes_on_the_results": {"notes": ["Through its 12 H, Ca shares faces with 6 Mg and 2 Ru, edges with 6 Ca, and corners with 6 Mg. Through its 10 H, Mg shares faces with 3 Ca, 3 Mg and 3 Ru, and corners with 3 Ca and 6 Mg. Through its 6 H, Ru shares faces with 2 Ca and 6 Mg.", "No moments survive from a start with parallel spins.", "The band gap is indirect, from A to M. The least direct gap lies at M."]}, "run_times": {"relaxation_and_ground_state": ["The learned potential PET-MAD, first guess at the structure, which DFT may not use (12 atoms): 10 s on 4 vCPUs (AMD EPYC).", "r²SCAN single point, 2 runs (12 atoms): 7 s (384 k-points) and 11 s (100 k-points, spin-polarised) on 4 vCPUs (Intel Xeon).", "r²SCAN relaxation (12 atoms, 100 k-points, 7 steps): 7 s on 4 vCPUs (Intel Xeon).", "r²SCAN single point with band energies, 3 runs (12 atoms, 100 k-points): from 8 s (bands at 22 k-points) to 11 s (bands at 75 k-points) on 4 vCPUs (Intel Xeon), summing to 29 s.", "Together these used 4.3 vCPU-minutes."]}}